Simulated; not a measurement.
{"fragment": "SiOH", "formula": "SiHO", "face": "tetragonal MoSi₂(112)", "about": "Part of a network of reactions for the thermal atomic layer deposition of MoSi2 on itself. The slab was cut from the crystal at rev-vdW-DF2's lattice (a = 3.215, c = 7.867 Å), and is 8.3 Å thick, with its lowest 57% of atoms held and Si outermost. In rev-vdW-DF2 it had the lowest surface energy of 19 endings of 9 low-index faces that aren't polar, each in its smallest cell, at chemical potentials midway between those of the film's equilibria with its two neighbouring solids. In rev-vdW-DF2's tests of this slab with Cl, CO and an adatom, a finer k-mesh than the energies' moved an energy of adsorption by up to 0.02 eV (1.8%), a wider cell (where the site was the same) by 0.03 eV (2.3%), and more held layers by 0.09 eV (7.4%), where the percentages are of those energies' mean size. Its outer atoms shift off their symmetric places, in patterns that lie within 0.02 eV a cell of one another. The film is taken to be this form of the crystal, though it may grow in another, or be amorphous.", "method": "Plane-wave PAW DFT. rev-vdW-DF2 made the structures and vibrations, from starts that learned potentials proposed, and r²SCAN+rVV10, optB88-vdW and RPBE are single points on those structures. optB88-vdW is close kin to rev-vdW-DF2, so their agreement shows little, and RPBE has no dispersion, so it binds large fragments too weakly. A star marks what is adsorbed. Each fragment is alone in its cell on a clean face, where a film that grows is crowded and rough. Energies are electronic, with no zero-point energy unless they say so. The slab is Mo24Si60, with its lowest 48 atoms held, in a cell of 1.24 nm² by 25 Å, with a dipole correction. Its k-mesh is 2×2 shifted for structures and 3×3 for energies, which are extrapolated from a Gaussian smearing of 0.2 eV. Each energy had a search for lower electronic states. rev-vdW-DF2's also tested for a magnet, and the other methods have spin only where it found one. Free molecules and solids were relaxed in rev-vdW-DF2 too, in cells and meshes of their own, and each method has one cutoff for them and the slab. Atoms count as bonded within 1.22 times the sum of their covalent radii plus 0.1 Å, and hollows of different stacking aren't told apart. Wavenumbers are with the slab held still, so by the reduced mass the stretch of a bond to one of its atoms is too low, by up to about half where that atom is much the lighter.", "search": "The learned potential PET-MAD relaxed 40 starts, which were made by docking it at random sites. It then tried 16 changes to the lowest. Another learned potential relaxed 96 more starts. DFT relaxed 5 of the proposed structures.", "known_errors": ["Against 9 binding energies of H, O and small molecules on Ru, Rh and Ir, derived from measurements, the mean absolute error was 0.33 eV (29% of the mean size) in rev-vdW-DF2, 0.49 (43%) in r²SCAN+rVV10, 0.33 (29%) in optB88-vdW and 0.29 (25%) in RPBE. In rev-vdW-DF2, all of them were too strong. RPBE's error is mostly that of NH₃ and two alkanes, which it binds too weakly or not at all. In rev-vdW-DF2, 7 differences between them of over 0.2 eV (0.61 on average) were 25% off, and 100% had the right sign. So rev-vdW-DF2 missed our pass mark (0.2 eV and 25%, with differences under 50% off and 85% right in sign). Trends between faces are barely tested. No measured case had a halogen, a precursor or a large ligand, or was on Mo or a compound.", "A random 75 early fragments were searched again, about three times as hard and from another seed. In rev-vdW-DF2 that found a state over 0.1 eV lower (3% of a mean formation energy) in 6 of them, by at most 0.8 eV. The larger ones among them had had about 50 to 65 starts on PET-MAD, where later ones have 112."], "first_starts_that_became_something_else_on_PET-MAD": {"OH* + Si*": 6}, "formation_energy_eV": {"reaction": "H2O(g) + SiH4(g) → SiOH* + 2.5 H2(g)", "rev-vdW-DF2": -0.97, "r²SCAN+rVV10": -1.05, "optB88-vdW": -0.85, "RPBE": -0.48, "range": "0.57 eV, 68% of their mean size (0.20 eV without RPBE)", "signs": "agree"}, "in_rev-vdW-DF2": {"bonded": "Si to 1 Mo and 4 Si", "bonds_to_the_slab_Å": {"Si3–Si(s)": [2.35, 2.48, 2.53, 2.67], "Si3–Mo(s)": [2.65]}, "own_bonds_Å": {"O1–H2": 0.97, "O1–Si3": 1.66}, "bader_charge_e": 0.0, "bader_charges_e": {"O1": -1.38, "H2": 0.57, "Si3": 0.81}, "work_function_eV": {"clean": 4.58, "with_it": 4.64}, "d_band_centre_of_the_bonded_atoms_when_clean_eV": -0.28, "largest_move_of_a_slab_atom_Å": 0.66, "wavenumbers_cm-1": "119 126 182 197 232 236 786 860 3639", "poses_and_their_eV_above_it_on_the_structures_mesh": [["Si to 1 Mo and 4 Si", 0.0], ["Si to 1 Mo and 4 Si", 0.03], ["Si to 1 Mo and 2 Si", 0.06]], "structure_Å": "O1 0.00 0.00 2.12; H2 0.88 -0.41 2.21; Si3 -0.53 0.19 0.56; Si(s) 0.02 -0.25 -1.82; Mo(s) -0.77 2.19 -1.16; Si(s) -1.66 -1.83 -0.46; Si(s) 1.63 1.37 -0.45; Si(s) -2.72 0.92 0.12"}, "doubts": ["Some of these results are doubtful; see the notes after them."], "notes_on_the_results": {"doubts": ["It moves distant atoms of the slab by up to 0.43 Å, so its energy may include a change of the face itself."]}, "run_times": ["a search for a fragment's poses with the learned potential PET-MAD (87 atoms): 268 s on 16 vCPUs (AMD EPYC).", "relaxations with a learned potential, and not DFT (87 atoms): 12 s on one shared H100.", "rev-vdW-DF2 relaxation of a slab, 6 runs (84 to 87 atoms): 23 to 181 s each on 16 vCPUs (AMD EPYC).", "rev-vdW-DF2 single point on a slab, with a search for lower electronic states, 4 runs (84 to 87 atoms): 16 to 322 s each on 16 vCPUs (AMD EPYC).", "r²SCAN+rVV10 single point on a slab, with a search for lower electronic states, 2 runs (84 to 87 atoms): 92 to 142 s each on 16 vCPUs (AMD EPYC).", "optB88-vdW single point on a slab, with a search for lower electronic states, 2 runs (84 to 87 atoms): 29 to 42 s each on 16 vCPUs (AMD EPYC).", "RPBE single point on a slab, with a search for lower electronic states, 2 runs (84 to 87 atoms): 33 to 41 s each on 16 vCPUs (AMD EPYC).", "rev-vdW-DF2 force constants of an adsorbate by finite differences in the DFT code (87 atoms): 273 s on 16 vCPUs (AMD EPYC)."]}